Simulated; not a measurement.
{"formula": "ZnIn2Se2S2", "space_group": "P1", "property": "refractive index and optical absorption", "method": {"name": "r²SCAN+rVV10 by independent particles, moved to HSE06's gap, without excitons, local fields, phonons or spin–orbit coupling", "program": "dft", "known_error": "In our tests on 54 crystals with direct gaps over 1.2 eV, it missed the refractive index measured below the gap by 3% on average, while Abbe numbers were about a quarter too high, and absorption near the edge was often only half the measured."}, "notes": ["The onsets share the error of HSE06's gap. In our tests on 150 semiconductors to which it gave 1 to 4 eV, HSE06 missed the measured gap by 0.3 eV on average, and was up to about 1 eV too narrow in ionic ones.", "The remaining notes are on the crystal's structure and ground state.", "The gap in r²SCAN+rVV10 is typically 20 to 30% too narrow, by our tests."], "values": {"refractive_index_at_long_wavelengths": 2.49, "electronic_permittivity": 6.2, "refractive_index_at_589_nm": 2.72, "refractive_index_at_589_nm_by_polarisation": {"at 58° from c": 2.67, "at 6° from a": 2.71, "at 31° from b": 2.77}, "birefringence_at_long_wavelengths": 0.038, "birefringence_at_589_nm": 0.098, "abbe_number": null, "onset_of_direct_absorption_at_1_per_μm_eV": 2.27, "onset_above_band_gap_eV": 0.09, "onset_of_direct_absorption_at_10_per_μm_eV": 3.29, "direct_absorption_at_589_nm_per_μm": 0, "efficiency_of_an_ideal_solar_cell_0.5_μm_thick_by_direct_absorption_percent": 16.6}, "structure": {"cell": {"a": 5.554, "b": 5.603, "c": 6.878, "alpha": 113.34, "beta": 113.83, "gamma": 89.97}, "sites": [["Zn", "1a", 0, 0, 0], ["In", "1a", 0.5019, 0.4864, 0.0034], ["In", "1a", 0.7421, 0.2404, 0.5018], ["Se", "1a", 0.1322, 0.6447, 0.7328], ["Se", "1a", 0.9236, 0.8591, 0.2698], ["S", "1a", 0.3499, 0.3689, 0.2528], ["S", "1a", 0.6189, 0.0925, 0.7507]], "relaxed_in": "r²SCAN+rVV10", "starting_structure": "a calculated one from the Open Quantum Materials Database"}, "ground_state": {"method": "r²SCAN+rVV10", "program": "dft", "energy_above_hull_meV_per_atom": 18, "magnetic_order": "none"}, "notes_on_the_results": {"notes": ["Every transition is moved up by 0.52 eV, which makes the least direct gap 2.18 eV, as in HSE06. That is also its band gap.", "The transition across r²SCAN+rVV10's least direct gap, at Γ, is allowed: its Kane energy 2|p|²/m is 3.10 eV, as a mean over polarisations. Another strong transition lies only 0.10 eV higher, and isn't counted.", "Some polarisation reaches 1 per μm at 2.20 eV, and at 2.43 eV all of them do, a spread of 0.23 eV. The first polarisation lies at 28° from c and the last at 57° from b, 89° apart.", "Up to 9 eV, the mean ε₂, smoothed, has a peak of 10 at 6.4 eV.", "The mean index rises by 0.1952 from 656 to 486 nm, for an Abbe number of 8.8, which doesn't count, since the crystal absorbs at or near those wavelengths.", "Sunlight (AM1.5G) offers 10.9 mA/cm² above the band gap of 2.18 eV, of which a film 500 nm thick on a mirror, with no reflection at its front, absorbs 9.6. With only the radiative loss of a perfect absorber with that gap, a film's efficiency would be 16.6%."]}, "run_times": {"this_property": ["HSE06 single point (7 atoms, 4×4×4 k-mesh): 18 s on 16 vCPUs (AMD EPYC).", "r²SCAN+rVV10 single point with independent-particle optics, 2 runs (7 atoms, 100 k-points): 42 s (1 k-point for the optics, 13 empty bands) and 12 min (33 empty bands) on 4 vCPUs (AMD EPYC).", "Together these used 54 vCPU-minutes."]}}